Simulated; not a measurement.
{"formula": "CaLaZn4", "space_group": "Imm2", "property": "Bader charges", "method": {"name": "r²SCAN, with Bader's analysis of the density", "program": "our DFT code", "known_error": "In our tests on over 100 crystals, our DFT code's and VASP's mean charges of an element differed by 0.01 e in the median, and by about 0.3 e at most, in perchlorates, where our DFT code's match a calculation with all the electrons."}, "notes": ["A Bader charge is not an oxidation state: in a salt it's usually smaller, and in an alloy it also counts how the atoms share the space.", "Our own script averages the atoms' charges, and gives any maximum of the density on a bond between two like atoms of a non-metal or metalloid to those atoms.", "Electrons between the atoms, as in an electride, count as an atom's unless the density has a maximum there."], "values": {"mean_charges_e": {"Ca": 1.36, "La": 1.32, "Zn": -0.67}, "mean_basin_volumes_Å3": {"Ca": 14.8, "La": 24.2, "Zn": 22.6}}, "structure": {"cell": {"a": 4.599, "b": 7.463, "c": 7.543}, "sites": [["Ca", "2a", 0, 0, 0], ["La", "2b", 0, 0.5, 0.081], ["Zn", "4d", 0, 0.1906, 0.3701], ["Zn", "4d", 0, 0.3021, 0.6999]], "relaxed_in": "r²SCAN", "starting_structure": "a calculated one from the Open Quantum Materials Database"}, "ground_state": {"method": "r²SCAN", "program": "our DFT code", "energy_above_hull_meV_per_atom": 0, "magnetic_order": "none"}, "run_times": {"this_property": ["Our DFT code, r²SCAN single point with Bader charges (6 atoms, 768 k-points): 30 s on 4 vCPUs (AMD EPYC)."]}}